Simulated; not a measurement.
{"formula": "NaAg2Cl5", "space_group": "Cmcm", "property": "Bader charges", "method": {"name": "r²SCAN+rVV10, with Bader's analysis of the density", "program": "our DFT code", "known_error": "In our tests on over 100 crystals, our DFT code's and VASP's mean charges of an element differed by 0.01 e in the median, and by about 0.3 e at most, in perchlorates, where our DFT code's match a calculation with all the electrons."}, "notes": ["Sites are numbered by element in the order of the structure's list, and are given only where an element's atoms differ by 0.05 e or more.", "A Bader charge is not an oxidation state: in a salt it's usually smaller, and in an alloy it also counts how the atoms share the space.", "Our own script averages the atoms' charges, and gives any maximum of the density on a bond between two like atoms of a non-metal or metalloid to those atoms.", "The remaining notes are on the crystal's structure and ground state.", "r²SCAN+rVV10 can choose the wrong magnetic order, or give one to a crystal that really has none."], "caution": "The crystal's structure or ground state is in some doubt; see the notes after the results.", "values": {"mean_charges_e": {"Na": 0.89, "Ag": 0.83, "Cl": -0.51}, "charges_of_unlike_sites_e": {"Cl1": -0.54, "Cl2": -0.44, "Cl3": -0.56}, "mean_basin_volumes_Å3": {"Na": 9.6, "Ag": 16.9, "Cl": 29.4}}, "structure": {"cell": {"a": 5.865, "b": 11.344, "c": 12.084}, "sites": [["Na", "4c", 0, 0.2615, 0.25], ["Ag", "8f", 0, 0.1533, 0.5563], ["Cl", "4c", 0, 0.769, 0.25], ["Cl", "8f", 0, 0.0521, 0.1245], ["Cl", "8f", 0, 0.343, 0.0375]], "relaxed_in": "r²SCAN+rVV10", "starting_structure": "a calculated one from the Alexandria database"}, "ground_state": {"method": "r²SCAN+rVV10", "program": "our DFT code", "energy_above_hull_meV_per_atom": 52, "magnetic_order": "antiferromagnetic"}, "notes_on_the_results": {"notes": ["The basins leave out 5% of the cell, where the density is under 0.001 electrons per bohr³.", "The remaining notes are on the crystal's structure and ground state.", "In r²SCAN+rVV10, a gap as narrow as this crystal's is often half the real one, or less."]}, "run_times": {"this_property": ["Our DFT code, r²SCAN+rVV10 single point with Bader charges (16 atoms, 144 k-points, spin-polarised): 37 s on 16 vCPUs (AMD EPYC)."]}}